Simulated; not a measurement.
{"formula": "NaTlMnBr4", "space_group": "P2_1/m", "property": "electric field gradients and quadrupole couplings", "method": {"name": "r²SCAN+U+rVV10 (U = 1.7 eV on Mn)", "program": "dft", "known_error": "In our tests on 74 crystals, none a known magnet or with a U, 83 quadrupole couplings lay typically 10% from the measured ones, but small ones can be far off, and in four salts with nearly degenerate d orbitals Fe's Mössbauer splittings were mostly 1.6 to 3 times too large."}, "notes": ["The gradients are for atoms at rest. Vzz is the tensor's principal value of largest size. A coupling is the size of eQVzz/h, for the isotope's tabulated quadrupole moment Q (Stone, IAEA, INDC(NDS)-0833, 2021). A site's number counts its element's sites in the structure's order.", "Spin–orbit coupling is left out, which can move the gradients at and beside Tl. In our tests it moved some heavy elements' by next to nothing, and Bi's in Bi₂Se₃ by over half.", "We haven't compared a gradient at Tl with measurement, so the known error doesn't cover it.", "The gradients are those of the magnetic state, whose order, uneven filling of the orbitals or slight distortion can give a site a gradient or an asymmetry that the structure's symmetry forbids. Where it makes a site's atoms differ, the largest is given. An NQR line leaves out the hyperfine field of that order, which would split it.", "The remaining notes are on the crystal's structure and ground state.", "In our tests on five chlorides and bromides, the gap in r²SCAN with a U was up to 1.5 eV too narrow.", "With spin–orbit coupling a gap in r²SCAN+U+rVV10 is usually too narrow, so it needn't be nearer the real one than the gap without.", "r²SCAN+U+rVV10 can choose the wrong magnetic order, or give one to a crystal that really has none."], "structure": {"cell": {"a": 7.055, "b": 7.326, "c": 8.757, "beta": 107.1}, "sites": [["Na", "2e", 0.2259, 0.25, 0.0609], ["Tl", "2e", 0.2258, 0.25, 0.5526], ["Mn", "2e", 0.7669, 0.25, 0.1778], ["Br", "2e", 0.5368, 0.25, 0.9019], ["Br", "2e", 0.5784, 0.25, 0.3773], ["Br", "4f", -0.013, 0.0075, 0.7748]], "relaxed_in": "r²SCAN+U+rVV10 (U = 1.7 eV on Mn)", "starting_structure": "a calculated one from the Alexandria database"}, "values": {"sites": {"Na": {"Vzz_1e21_V_per_m2": -0.51, "asymmetry": 0.48, "isotope": "23Na", "quadrupole_coupling_size_MHz": 1.27, "highest_NQR_line_MHz": 0.66}, "Tl": {"Vzz_1e21_V_per_m2": -7.04, "asymmetry": 0.45}, "Mn": {"Vzz_1e21_V_per_m2": 1.56, "asymmetry": 0.71, "isotope": "55Mn", "quadrupole_coupling_size_MHz": 12.5, "highest_NQR_line_MHz": 3.47}, "Br1": {"Vzz_1e21_V_per_m2": 17.2, "asymmetry": 0.17, "Vzz_axis": "towards a neighbouring Mn", "isotope": "79Br", "quadrupole_coupling_size_MHz": 128, "highest_NQR_line_MHz": 64.5}, "Br2": {"Vzz_1e21_V_per_m2": 15.6, "asymmetry": 0.11, "Vzz_axis": "towards a neighbouring Mn", "isotope": "79Br", "quadrupole_coupling_size_MHz": 117, "highest_NQR_line_MHz": 58.5}, "Br3": {"Vzz_1e21_V_per_m2": 8.25, "asymmetry": 0.28, "Vzz_axis": "towards a neighbouring Mn", "isotope": "79Br", "quadrupole_coupling_size_MHz": 61.6, "highest_NQR_line_MHz": 31.2}}}, "ground_state": {"method": "r²SCAN+U+rVV10", "program": "dft", "energy_above_hull_meV_per_atom": 74, "magnetic_order": "antiferromagnetic"}, "notes_on_the_results": {"notes": ["By Löwdin's projections, Br1's p orbital along the axis of Vzz holds 1.75 electrons, and the two across it 1.93 each on average; Br2's p orbital along the axis of Vzz holds 1.76 electrons, and the two across it 1.90 each on average; Br3's p orbital along the axis of Vzz holds 1.82 electrons, and the two across it 1.87 each on average. These counts move charge from anions to cations, so they compare only between sites with like neighbours, and to about 0.03 electron. In our tests an imbalance of under 0.2 electron followed the gradient poorly."]}, "run_times": {"this_property": ["r²SCAN+U+rVV10 single point with electric field gradients (28 atoms, 48 k-points, spin-polarised): 33 s on 16 vCPUs (AMD EPYC).", "r²SCAN+U+rVV10 single point (28 atoms, 48 k-points, spin-polarised): 89 s on 16 vCPUs (Intel Xeon).", "Together these used 33 vCPU-minutes."]}}